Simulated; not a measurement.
{"formula": "Ba2Ca(BO3)2", "space_group": "R-3m", "property": "spin–orbit splittings at the band edges", "method": {"name": "r²SCAN with spin–orbit coupling", "program": "dft", "known_error": "In our tests on 11 semiconductors with no atom heavier than tellurium, r²SCAN's split-off energies were typically 5% under the measured ones (in Carrier and Wei, arXiv:cond-mat/0403409), while its gaps are usually too narrow, and its spin splittings have had only one test against measurement (Sakano et al., arXiv:1205.3005)."}, "notes": ["The bands, and so the gap, were made self-consistent with spin–orbit coupling, with no atom moved.", "The crystal has an inversion, which with time reversal keeps every level twofold, so no band's spins are split.", "The remaining notes are on the crystal's structure and ground state.", "The gap in r²SCAN is typically 20 to 30% too narrow, by our tests."], "caution": "The crystal's structure or ground state is in some doubt; see the notes after the results.", "values": {"r²SCAN_gap_without_the_coupling_eV": 5.03, "r²SCAN_gap_with_the_coupling_eV": 5.03, "valence_top_at": "Γ", "conduction_bottom_at": "Γ", "valence_spin_splitting_meV": 0, "valence_spin_splitting_coefficient_α_eV_Å": 0, "conduction_spin_splitting_meV": 0, "conduction_spin_splitting_coefficient_α_eV_Å": 0}, "structure": {"cell": {"a": 5.496, "c": 17.451}, "sites": [["Ba", "6c", 0, 0, 0.2198], ["Ca", "3a", 0, 0, 0], ["B", "6c", 0, 0, 0.4175], ["O", "18h", 0.1454, 0.8546, 0.5832]], "relaxed_in": "r²SCAN", "starting_structure": "a calculated one from the Open Quantum Materials Database"}, "ground_state": {"method": "r²SCAN", "program": "dft", "energy_above_hull_meV_per_atom": 5, "magnetic_order": "none"}, "notes_on_the_results": {"notes": ["Without the coupling, neither edge is a threefold level that lies clear of the other bands, so no split-off energy is given.", "The remaining notes are on the crystal's structure and ground state.", "The crystal lies 5 meV per atom above another structure of this formula, a measured one (COD 1510656) in space group C2/m."]}, "run_times": {"this_property": ["r²SCAN+SOC single point with band energies (11 atoms, 108 k-points, with a search for the band edges over many further k-points): 8 s on 16 vCPUs (AMD EPYC)."]}}